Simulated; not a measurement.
{"material": "Be(0001) on ScB₂(10−11) (aluminium diboride structure)", "family": "metal films on borides", "design": {"metal": "Be(0001)", "substrate": "ScB2(10-11)"}, "interface": "Be(0001) on ScB₂(10−11) (aluminium diboride structure)", "metal_structure": "hcp", "model": "A clean film on a clean face, at 0 K. It is strained to a common cell with at least six of its atoms to a layer, and never to a smaller one or a multiple of that, even where the two lattices match, so it usually meets the face at many different sites. The work of adhesion is the work to part them, or twice the metal's surface energy if that is less. The contact angle follows from it by the Young–Dupré equation.", "method": "r²SCAN+rVV10 with PAW at 450 eV, in the DFT code. The learned potential PET-MAD searched for the face's reconstruction and the film's placing, and DFT relaxed the lowest that it found, with the ceramic's lower half held and the film's outer layers rigid. There is no dipole correction. Each material's crystal and surface energy, and an insulator's band edges, were calculated once beforehand, and aren't among this design's timed runs.", "check_against_measurements": {"summary": "The work of adhesion was compared with published wetting, mostly read at second hand (Samsonov 1973, Passerone 2006 and 2007, and others). Nearly all is of liquid drops, whose works were divided by 0.78, the median ratio of the liquids' measured tensions to the calculated surface energies. On 18 pairs, changes were 1.21 J/m² off, against 1.36 for predicting none. All 18 were calculated to wet fully, though 13 were measured at over 90°, perhaps on oxidised faces. Each value is then twice the metal's surface energy, whatever the substrate. With one disputed pair, Cu on TiB₂, the method is no better than predicting no change. The height is unchecked. Those pairs are all on TiB₂, ZrB₂ and HfB₂, so the other borides are unchecked, as are films of Sb, Bi and compounds.", "properties": {"work of adhesion": {"bar": "missed, with an error in a change of 1.21 J/m² where at most 0.45 was allowed, and 55% of signs right where 80% were needed", "least_change_taken_as_resolved": "1.3 J/m²"}}}, "work_of_adhesion_J_per_m2": 2.85, "work_to_part_J_per_m2": 2.85, "work_to_part_before_sides_relax_J_per_m2": 3.76, "work_to_part_by_PET_MAD_J_per_m2": 2.33, "given_back_as_sides_relax_J_per_m2": {"film": 0.59, "ceramic": 0.32}, "contact_angle_degrees": 65, "metal_surface_energy_J_per_m2": 1.99, "ceramic_surface_energy_mean_of_both_faces_J_per_m2": 2.68, "first_layer_above_highest_ceramic_atom_angstrom": 1.8, "first_layer_to_nearest_ceramic_atom": {"Be–B": {"least_angstrom": 2.0, "mean_angstrom": 2.42, "film_atoms": 16, "film_atoms_near_the_least": 10, "near_means_within_angstrom": 0.35}, "Be–Sc": {"least_angstrom": 2.51, "mean_angstrom": 2.7, "film_atoms": 16, "film_atoms_near_the_least": 13, "near_means_within_angstrom": 0.35}}, "in_the_top_angstrom_of_a_cell_of_the_bare_face": "2 B and 1 Sc", "area_angstrom2": 69.8, "film_principal_strains": [0.0025, -0.0164], "angle_as_laid_between_film_shortest_in_plane_bond_and_face_shortest_repeat_degrees": 29.5, "k_mesh": [3, 3, 1], "crystals": ["ScB₂ is indexed in P6/mmm, with a = 3.139 Å, c = 3.518 Å, as DFT relaxed it. It started from the Crystallography Open Database's entry 1510831, which PET-MAD relaxed first."], "structure_relaxed_by_PET_MAD": {"cell_angstrom": [[-8.385, -2.96, 0.0], [6.805, -5.921, 0.0], [0.0, 0.0, 25.327]], "elements": ["B", "B", "B", "B", "B", "Sc", "Sc", "Sc", "Sc", "Sc", "B", "B", "B", "B", "B", "B", "B", "B", "B", "B", "Sc", "Sc", "Sc", "Sc", "Sc", "B", "B", "B", "B", "B", "B", "B", "B", "B", "B", "Sc", "Sc", "Sc", "Sc", "Sc", "B", "B", "B", "B", "B", "B", "B", "B", "B", "B", "Sc", "Sc", "Sc", "Sc", "Sc", "B", "B", "B", "B", "B", "Be", "Be", "Be", "Be", "Be", "Be", "Be", "Be", "Be", "Be", "Be", "Be", "Be", "Be", "Be", "Be", "Be", "Be", "Be", "Be", "Be", "Be", "Be", "Be", "Be", "Be", "Be", "Be", "Be", "Be", "Be", "Be", "Be", "Be", "Be", "Be", "Be", "Be", "Be", "Be", "Be", "Be", "Be", "Be", "Be", "Be", "Be", "Be", "Be", "Be", "Be", "Be", "Be", "Be", "Be", "Be", "Be", "Be", "Be", "Be", "Be", "Be", "Be", "Be"], "positions_angstrom": [[-1.901, -5.664, 5.5], [1.769, -2.703, 5.5], [-2.946, -2.703, 5.5], [-0.856, -8.624, 5.5], [2.814, -5.664, 5.5], [0.509, -4.813, 5.573], [-4.206, -4.813, 5.573], [-0.536, -1.853, 5.573], [1.554, -7.773, 5.573], [5.224, -4.813, 5.573], [-1.879, -3.991, 5.987], [-6.594, -3.991, 5.987], [3.881, -6.952, 5.987], [-0.834, -6.952, 5.987], [2.836, -3.991, 5.987], [-0.763, -3.598, 7.416], [-5.478, -3.598, 7.416], [4.997, -6.558, 7.416], [0.282, -6.558, 7.416], [3.952, -3.598, 7.416], [-2.11, -5.739, 7.844], [1.56, -2.778, 7.844], [-3.155, -2.778, 7.844], [-1.065, -8.699, 7.844], [2.605, -5.739, 7.844], [0.244, -4.908, 8.146], [-4.471, -4.908, 8.146], [-0.801, -1.948, 8.146], [-5.516, -1.948, 8.146], [4.959, -4.908, 8.146], [1.277, -4.538, 9.618], [-3.444, -4.544, 9.589], [0.235, -1.587, 9.619], [-4.49, -1.576, 9.594], [-2.395, -7.512, 9.592], [-1.086, -3.711, 9.965], [-5.8, -3.705, 9.966], [-2.131, -0.753, 9.95], [-0.044, -6.668, 9.953], [3.632, -3.712, 9.966], [-2.414, -5.853, 10.291], [1.269, -2.882, 10.349], [-3.463, -2.879, 10.29], [-1.357, -8.821, 10.324], [2.299, -5.826, 10.324], [-1.389, -5.498, 11.713], [2.364, -2.493, 11.734], [-2.442, -2.512, 11.709], [-0.323, -8.436, 11.763], [3.353, -5.47, 11.761], [0.967, -4.62, 12.171], [-3.716, -4.636, 12.079], [-0.055, -1.717, 12.182], [2.015, -7.57, 12.047], [-2.685, -7.635, 12.041], [-1.477, -3.849, 12.42], [-6.086, -3.794, 12.496], [4.321, -6.819, 12.39], [-0.427, -6.786, 12.409], [3.353, -3.82, 12.512], [-2.32, -10.392, 14.614], [-7.482, -6.006, 14.563], [-0.275, -9.682, 14.359], [-5.786, -7.45, 14.366], [-5.628, -5.302, 13.775], [1.867, -9.041, 14.247], [-4.028, -8.95, 14.246], [-3.692, -6.599, 14.263], [-3.176, -4.445, 14.559], [-4.351, -11.249, 13.749], [-1.926, -8.181, 14.492], [-1.549, -5.776, 13.752], [-9.43, -6.637, 14.357], [0.198, -7.369, 14.28], [-7.793, -8.224, 14.602], [-6.126, -9.681, 14.515], [-8.7, -5.702, 16.291], [-6.99, -7.175, 16.294], [-6.593, -4.944, 16.201], [-5.3, -8.652, 16.176], [-4.903, -6.409, 16.202], [-4.512, -4.207, 16.236], [-3.623, -10.113, 16.237], [-3.216, -7.899, 16.197], [-2.82, -5.713, 16.224], [-10.779, -6.408, 16.236], [-1.496, -9.375, 16.261], [-1.094, -7.151, 16.221], [-9.138, -7.899, 16.2], [0.605, -8.641, 16.154], [-7.399, -9.406, 16.274], [-5.683, -10.913, 16.238], [-2.33, -10.39, 18.042], [-7.434, -5.949, 18.042], [-0.233, -9.65, 18.042], [-5.732, -7.429, 18.042], [-5.337, -5.209, 18.042], [1.863, -8.91, 18.042], [-4.031, -8.91, 18.042], [-3.636, -6.689, 18.042], [-3.241, -4.469, 18.042], [-4.426, -11.13, 18.042], [-1.935, -8.169, 18.042], [-1.54, -5.949, 18.042], [-9.53, -6.689, 18.042], [0.162, -7.429, 18.042], [-7.828, -8.169, 18.042], [-6.127, -9.65, 18.042], [-8.699, -5.702, 19.827], [-6.998, -7.183, 19.827], [-6.603, -4.962, 19.827], [-5.297, -8.663, 19.827], [-4.902, -6.443, 19.827], [-4.507, -4.222, 19.827], [-3.595, -10.143, 19.827], [-3.2, -7.923, 19.827], [-2.806, -5.702, 19.827], [-10.796, -6.443, 19.827], [-1.499, -9.403, 19.827], [-1.104, -7.183, 19.827], [-9.094, -7.923, 19.827], [0.597, -8.663, 19.827], [-7.393, -9.403, 19.827], [-5.692, -10.883, 19.827]]}, "structure_relaxed_by_DFT": {"cell_angstrom": [[-8.385, -2.96, 0.0], [6.805, -5.921, 0.0], [0.0, 0.0, 25.327]], "elements": ["B", "B", "B", "B", "B", "Sc", "Sc", "Sc", "Sc", "Sc", "B", "B", "B", "B", "B", "B", "B", "B", "B", "B", "Sc", "Sc", "Sc", "Sc", "Sc", "B", "B", "B", "B", "B", "B", "B", "B", "B", "B", "Sc", "Sc", "Sc", "Sc", "Sc", "B", "B", "B", "B", "B", "B", "B", "B", "B", "B", "Sc", "Sc", "Sc", "Sc", "Sc", "B", "B", "B", "B", "B", "Be", "Be", "Be", "Be", "Be", "Be", "Be", "Be", "Be", "Be", "Be", "Be", "Be", "Be", "Be", "Be", "Be", "Be", "Be", "Be", "Be", "Be", "Be", "Be", "Be", "Be", "Be", "Be", "Be", "Be", "Be", "Be", "Be", "Be", "Be", "Be", "Be", "Be", "Be", "Be", "Be", "Be", "Be", "Be", "Be", "Be", "Be", "Be", "Be", "Be", "Be", "Be", "Be", "Be", "Be", "Be", "Be", "Be", "Be", "Be", "Be", "Be", "Be", "Be"], "positions_angstrom": [[-1.901, -5.664, 5.5], [1.769, -2.703, 5.5], [-2.946, -2.703, 5.5], [-0.856, -8.624, 5.5], [2.814, -5.664, 5.5], [0.509, -4.813, 5.573], [-4.206, -4.813, 5.573], [-0.536, -1.853, 5.573], [1.554, -7.773, 5.573], [5.224, -4.813, 5.573], [-1.879, -3.991, 5.987], [-6.594, -3.991, 5.987], [3.881, -6.952, 5.987], [-0.834, -6.952, 5.987], [2.836, -3.991, 5.987], [-0.763, -3.598, 7.416], [-5.478, -3.598, 7.416], [4.997, -6.558, 7.416], [0.282, -6.558, 7.416], [3.952, -3.598, 7.416], [-2.11, -5.739, 7.844], [1.56, -2.778, 7.844], [-3.155, -2.778, 7.844], [-1.065, -8.699, 7.844], [2.605, -5.739, 7.844], [0.244, -4.908, 8.146], [-4.471, -4.908, 8.146], [-0.801, -1.948, 8.146], [-5.516, -1.948, 8.146], [4.959, -4.908, 8.146], [1.29, -4.528, 9.604], [-3.44, -4.543, 9.588], [0.251, -1.586, 9.604], [-4.489, -1.579, 9.591], [-2.396, -7.51, 9.59], [-1.072, -3.708, 9.946], [-5.785, -3.706, 9.951], [-2.109, -0.751, 9.937], [-0.022, -6.66, 9.937], [3.647, -3.709, 9.952], [-2.4, -5.847, 10.284], [1.288, -2.877, 10.33], [-3.449, -2.876, 10.284], [-1.342, -8.82, 10.317], [2.311, -5.82, 10.324], [-1.37, -5.482, 11.676], [2.383, -2.49, 11.719], [-2.418, -2.514, 11.677], [-0.287, -8.435, 11.712], [3.381, -5.458, 11.725], [0.988, -4.62, 12.151], [-3.68, -4.628, 12.083], [-0.035, -1.705, 12.151], [2.048, -7.562, 12.054], [-2.644, -7.629, 12.048], [-1.414, -3.829, 12.349], [-6.051, -3.79, 12.446], [4.371, -6.812, 12.349], [-0.373, -6.766, 12.356], [3.386, -3.807, 12.46], [-2.319, -10.389, 14.561], [-7.48, -5.992, 14.507], [-0.285, -9.663, 14.298], [-5.782, -7.462, 14.307], [-5.606, -5.299, 13.768], [1.863, -9.046, 14.199], [-4.029, -8.95, 14.217], [-3.686, -6.613, 14.217], [-3.178, -4.462, 14.541], [-4.332, -11.249, 13.724], [-1.946, -8.184, 14.482], [-1.526, -5.786, 13.718], [-9.417, -6.649, 14.308], [0.185, -7.376, 14.234], [-7.795, -8.224, 14.553], [-6.132, -9.686, 14.5], [-8.7, -5.702, 16.24], [-6.999, -7.163, 16.259], [-6.592, -4.946, 16.156], [-5.304, -8.644, 16.137], [-4.909, -6.397, 16.154], [-4.511, -4.213, 16.192], [-3.626, -10.106, 16.2], [-3.226, -7.898, 16.162], [-2.814, -5.711, 16.193], [-10.784, -6.394, 16.194], [-1.5, -9.375, 16.229], [-1.099, -7.15, 16.191], [-9.147, -7.908, 16.162], [0.6, -8.646, 16.106], [-7.406, -9.406, 16.233], [-5.687, -10.912, 16.21], [-2.331, -10.39, 17.995], [-7.435, -5.95, 17.995], [-0.235, -9.65, 17.995], [-5.734, -7.43, 17.995], [-5.339, -5.21, 17.995], [1.862, -8.91, 17.995], [-4.032, -8.91, 17.995], [-3.637, -6.69, 17.995], [-3.242, -4.47, 17.995], [-4.427, -11.13, 17.995], [-1.936, -8.17, 17.995], [-1.541, -5.95, 17.995], [-9.531, -6.69, 17.995], [0.16, -7.43, 17.995], [-7.83, -8.17, 17.995], [-6.128, -9.65, 17.995], [-8.701, -5.703, 19.78], [-6.999, -7.183, 19.78], [-6.604, -4.963, 19.78], [-5.298, -8.663, 19.78], [-4.903, -6.443, 19.78], [-4.508, -4.223, 19.78], [-3.597, -10.144, 19.78], [-3.202, -7.923, 19.78], [-2.807, -5.703, 19.78], [-10.797, -6.443, 19.78], [-1.501, -9.404, 19.78], [-1.106, -7.183, 19.78], [-9.096, -7.923, 19.78], [0.596, -8.663, 19.78], [-7.394, -9.404, 19.78], [-5.693, -10.884, 19.78]]}, "notes_on_the_results": {"warnings": ["The ceramic's top, from which the height is taken, is at its highest B, and 0.22 Å above the bare face's. Of the atoms in its outer 1 Å, 5 of 10 B have risen by 0.11 to 0.22 Å and 2 of 5 Sc have sunk by 0.11 to 0.12 Å. The rest have kept their heights within 0.1 Å."]}, "run_times": ["search of a film's placings with PET-MAD (124 atoms): 116 s on 16 vCPUs (AMD EPYC).", "r²SCAN+rVV10 relaxation of a slab, 5 runs (60 to 124 atoms): 23 to 120 s each on 16 vCPUs (AMD EPYC, Intel Xeon)."]}